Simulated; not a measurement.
{"formula": "HfFeSn", "space_group": "Cmcm", "property": "relaxed structure and formation energy", "method": {"name": "r²SCAN", "program": "dft", "known_error": "On magnetic metals in our tests, it missed measured formation enthalpies by 0.08 eV per atom and volumes by 2% on average. Its competing phases and elements may have used any of our builds. Put on one zero, their energies agreed within 0.13 meV per atom in nine of ten, but about one magnetic run in fifty ended in another state."}, "notes": ["A learned potential took the relaxation's first steps, and DFT finished it. No distortion of lower symmetry was looked for, except any that an order of spins or orbitals brings, so the crystal may be unstable against one.", "The values with spin–orbit coupling rest on a further run, with no atom moved and the spins started along c. All the others leave it out.", "The hull is built from a list of measured and predicted phases of these elements, in the same method. Most of those were relaxed by a learned potential and then loosely by DFT, which in a few left the potential's cell as it was.", "In our tests the cohesive energies of 22 transition metals missed by 0.4 eV per atom on average, and a compound carries its elements' errors in proportion.", "The states at the Fermi level are averaged over about 0.1 eV.", "r²SCAN puts the magnetic metals Cr, Fe and Co too low in energy beside many of their compounds, so one that has been made can seem unstable, most of all where that element is among its competing phases. In our tests, the formation energies of CoSb, Co₂P, Zr₂Co, HfCo₂, FeGe, FeSi and Cr₃Si lay about 0.1 to 0.2 eV per atom above measured ones, but those of Pt's alloys with Cr or Fe (CrPt₃, FePt, FePt₃ and Fe₃Pt) lay about as far below. r²SCAN puts grey tin, the reference for Sn, about 0.1 eV per atom too far below white tin, the metal (against the real difference in Mehl et al., arXiv:2010.07168). So a metal's formation energy can be about 0.1 eV too high for each Sn atom, as our fit to measured intermetallics also finds, with a wide scatter. That changes its energy above the hull only where elemental Sn is a competing phase.", "r²SCAN can give a metal moments that are too large, or that the real one lacks, and can choose the wrong order."], "values": {"formation_energy_eV_per_atom": -0.137, "energy_above_hull_meV_per_atom": 127, "cohesive_energy_eV_per_atom": 4.9, "band_gap_eV": 0.0, "states_at_fermi_level_per_eV_per_atom": 0.55, "unenhanced_sommerfeld_coefficient_mJ_per_K2_per_mol_of_atoms": 1.29, "density_g_per_cm3": 10.9, "volume_Å3_per_atom": 17.94, "magnetic_order": "antiferromagnetic", "kind_of_order_is_decided_in_this_method": true, "net_moment_μB_per_formula_unit": 0.0, "formation_energy_with_spin_orbit_eV_per_atom": -0.137, "band_gap_with_spin_orbit_eV": 0.0, "states_at_fermi_level_with_spin_orbit_per_eV_per_atom": 0.55, "dimensions_of_bonding": 3, "is_polar": false, "nearest_neighbours_Å": {"Fe–Sn": 2.64, "Hf–Fe": 2.71}, "neighbours": {"Hf": "4 Fe (2 at 2.71 and 2 at 2.78 Å), 7 Sn (4 at 3.08, 1 at 3.23 and 2 at 3.26 Å) and 2 Hf at 3.21 Å", "Fe": "4 Sn (2 at 2.64 and 2 at 2.73 Å), 4 Hf (2 at 2.71 and 2 at 2.78 Å) and 4 Fe at 3.09 Å [distorted cuboctahedron]", "Sn": "4 Fe (2 at 2.64 and 2 at 2.73 Å), 7 Hf (4 at 3.08, 1 at 3.23 and 2 at 3.26 Å) and 2 Sn at 3.34 Å"}, "lowest_mixture_of_other_formulas": [{"formula": "Hf3Fe8Sn", "space_group": "R3m", "share_of_atoms": 0.5, "formation_energy_eV_per_atom": -0.201, "structure_is_from": "Alexandria"}, {"formula": "HfSn2", "space_group": "P6_222", "share_of_atoms": 0.312, "formation_energy_eV_per_atom": -0.264, "structure_is_from": "the Materials Project"}, {"formula": "Hf5Sn4", "space_group": "P6_3/mcm", "share_of_atoms": 0.188, "formation_energy_eV_per_atom": -0.436, "structure_is_from": "the Materials Project"}], "energy_above_that_mixture_meV_per_atom": 127}, "structure": {"cell": {"a": 4.342, "b": 11.328, "c": 4.376}, "sites": [["Hf", "4c", 0, 0.1034, 0.25], ["Fe", "4c", 0, 0.7562, 0.25], ["Sn", "4c", 0, 0.3885, 0.25]], "relaxed_in": "r²SCAN", "before_relaxation": {"source": "a calculated one from the Alexandria database", "space_group": "Cmcm", "cell": {"a": 4.195, "b": 11.656, "c": 4.299}, "sites": [["Hf", "4c", 0, 0.1079, 0.25], ["Fe", "4c", 0, 0.7515, 0.25], ["Sn", "4c", 0, 0.3894, 0.25]]}}, "notes_on_the_results": {"notes": ["The formation energy is relative to hcp Hf, ferromagnetic bcc Fe and grey Sn.", "Another structure of this formula, one built by analogy with a form of HfFeSi, in space group Pnma, lies 70 meV per atom below the crystal. That structure has a formation energy of −0.207 eV per atom and 18.5 Å³ per atom, and is listed with 12 atoms in its primitive cell. On its own mesh of k-points, that structure's gap is zero in r²SCAN."]}, "run_times": {"relaxation_and_ground_state": ["The learned potential PET-OMat, first guess at the structure, which DFT may not use (6 atoms): 7 s on 4 vCPUs (Intel Xeon).", "r²SCAN single point, 10 runs: from 10 s (6 atoms, 288 k-points, light settings) to 46 s (6 atoms, 864 k-points, spin-polarised) on 4 vCPUs (Intel Xeon), summing to 4.4 min.", "r²SCAN single point, 12 runs (spin-polarised): from 5 s (12 atoms, 144 k-points, light settings) to 92 s (12 atoms, 576 k-points) on 16 vCPUs, summing to 6.7 min.", "r²SCAN relaxation, 7 runs (spin-polarised): from 11 s (12 atoms, 196 k-points, 6 steps) to 58 s (12 atoms, 196 k-points, 7 steps) on 16 vCPUs, summing to 4.1 min.", "r²SCAN single point, 2 runs (6 atoms, spin-polarised, light settings): 37 s (270 k-points) and 39 s (288 k-points) on 4 vCPUs (Intel Xeon).", "r²SCAN single point with band energies (12 atoms, 576 k-points, bands at 207 k-points, spin-polarised): 26 s on 16 vCPUs (AMD EPYC).", "r²SCAN single point with density of states (12 atoms, 96 k-points, 768-point k-mesh for the density of states, spin-polarised): 33 s on 16 vCPUs (Intel Xeon).", "r²SCAN+SOC single point with density of states (12 atoms, 96 k-points, 768-point k-mesh for the density of states): 2.6 min on 16 vCPUs (Intel Xeon).", "Together these used 4.2 vCPU-hours."]}}